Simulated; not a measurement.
{"formula": "Sr2Cu4InGa3", "space_group": "P-4m2", "property": "electric field gradients and quadrupole couplings", "method": {"name": "r²SCAN", "program": "dft", "known_error": "In our tests on 74 crystals, 83 quadrupole couplings of various elements lay typically 10% from the measured ones, and within 25% four times in five, though small ones can be far off."}, "notes": ["The gradients are for atoms at rest. Vzz is the tensor's principal value of largest size. A coupling is the size of eQVzz/h, for the isotope's tabulated quadrupole moment Q (Stone, IAEA, INDC(NDS)-0833, 2021). A site's number counts its element's sites in the structure's order.", "Spin–orbit coupling is left out, which can move the gradients at and beside In. In our tests it moved some heavy elements' by next to nothing, and Bi's in Bi₂Se₃ by over half."], "caution": "Some of these results are doubtful; see the notes after them.", "values": {"sites": {"Sr": {"Vzz_1e21_V_per_m2": 1.06, "asymmetry": 0.29, "isotope": "87Sr", "quadrupole_coupling_size_MHz": 7.82, "highest_NQR_line_MHz": 1.29}, "Cu1": {"Vzz_1e21_V_per_m2": 2.4, "asymmetry": 0.0, "Vzz_axis": "along c", "isotope": "63Cu", "quadrupole_coupling_size_MHz": 12.8, "highest_NQR_line_MHz": 6.38}, "Cu2": {"Vzz_1e21_V_per_m2": 2.46, "asymmetry": 0.0, "Vzz_axis": "along c", "isotope": "63Cu", "quadrupole_coupling_size_MHz": 13.1, "highest_NQR_line_MHz": 6.54}, "Cu3": {"Vzz_1e21_V_per_m2": -0.94, "asymmetry": 0.12, "Vzz_axis": "along c (towards a neighbouring Ga)", "isotope": "63Cu", "quadrupole_coupling_size_MHz": 5.0, "highest_NQR_line_MHz": 2.51}, "In": {"Vzz_1e21_V_per_m2": -8.04, "asymmetry": 0.0, "isotope": "115In", "quadrupole_coupling_size_MHz": 150, "highest_NQR_line_MHz": 25.0}, "Ga1": {"Vzz_1e21_V_per_m2": -3.92, "asymmetry": 0.0, "isotope": "69Ga", "quadrupole_coupling_size_MHz": 16.2, "highest_NQR_line_MHz": 8.11}, "Ga2": {"Vzz_1e21_V_per_m2": 0.15, "asymmetry": 0.72, "isotope": "69Ga", "quadrupole_coupling_size_MHz": 0.621, "highest_NQR_line_MHz": 0.336}}}, "structure": {"cell": {"a": 4.347, "c": 10.354}, "sites": [["Sr", "2g", 0, 0.5, 0.2401], ["Cu", "1a", 0, 0, 0], ["Cu", "1b", 0.5, 0.5, 0], ["Cu", "2g", 0, 0.5, 0.6438], ["In", "1c", 0.5, 0.5, 0.5], ["Ga", "1d", 0, 0, 0.5], ["Ga", "2g", 0, 0.5, 0.8877]], "relaxed_in": "r²SCAN", "starting_structure": "a calculated one from the Alexandria database"}, "ground_state": {"method": "r²SCAN", "program": "dft", "energy_above_hull_meV_per_atom": 67, "magnetic_order": "none"}, "notes_on_the_results": {"notes": ["At Cu3, a coarser mesh of k-points changes the gradient by 13%.", "By Löwdin's projections, Cu1's d orbitals hold 9.71 electrons, and dxy + dx²−y² − (dxz + dyz)/2 − dz² is −0.02, with z along the axis of Vzz; Cu2's d orbitals hold 9.71 electrons, and dxy + dx²−y² − (dxz + dyz)/2 − dz² is −0.02, with z along the axis of Vzz; Cu3's d orbitals hold 9.73 electrons, and dxy + dx²−y² − (dxz + dyz)/2 − dz² is −0.01, with z along the axis of Vzz. These counts move charge from anions to cations, so they compare only between sites with like neighbours, and to about 0.03 electron. A positive imbalance makes Vzz more positive, but uneven p orbitals, which aren't counted, often outweigh it.", "At Sr, In, Ga1 and Ga2, a coarser mesh of k-points may change the gradient by up to a quarter, or by 0.04 × 10²¹ V/m² where it is small."]}, "run_times": {"this_property": ["r²SCAN single point with electric field gradients (10 atoms, 2,000 k-points): 39 s on 16 vCPUs (AMD EPYC).", "r²SCAN single point with electric field gradients (10 atoms, 968 k-points): 73 s on 4 vCPUs (AMD EPYC).", "r²SCAN single point (10 atoms, 432 k-points): 46 s on 4 vCPUs (AMD EPYC).", "Together these used 18 vCPU-minutes."]}}